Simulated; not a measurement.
{"formula": "Rb2Zn2SnTe4", "space_group": "C2/m", "property": "Mössbauer parameters", "of": {"nucleus": "119Sn"}, "method": {"name": "r²SCAN+rVV10", "program": "dft", "known_error": "In our tests its isomer shifts missed 27 measured ones by 0.12 mm/s on average, and its splittings were typically a quarter off, and too large for tin(II)."}, "notes": ["The parameters are for atoms at rest. Velocities are for the γ ray of 23.87 keV. The splitting has the sign of eQVzz, for the excited level's tabulated quadrupole moment Q of −132 mb (Stone, IAEA, INDC(NDS)-0833, 2021).", "The isomer shift is against CaSnO₃ or SnO₂, from the density at the nucleus by a straight line that is fitted to the measured shifts of 27 sites. How well it ranks similar crystals hasn't been tested.", "Spin–orbit coupling is left out, which can move the gradients at and beside Sn and Te. In our tests it moved some heavy elements' by next to nothing, and Bi's in Bi₂Se₃ by over half.", "The remaining notes are on the crystal's structure and ground state.", "Without spin–orbit coupling, a narrow gap in r²SCAN+rVV10 of a compound of Sb, Te, Hg or Tl can be too wide as well as too narrow."], "structure": {"cell": {"a": 16.76, "b": 4.458, "c": 8.583, "beta": 109.8}, "sites": [["Rb", "4i", 0.1297, 0, 0.5477], ["Zn", "4i", 0.3287, 0, 0.0254], ["Sn", "2a", 0, 0, 0], ["Te", "4i", 0.2037, 0, 0.1695], ["Te", "4i", 0.4789, 0, 0.2452]], "relaxed_in": "r²SCAN+rVV10", "starting_structure": "a calculated one from the Alexandria database"}, "values": {"sites": {"Sn": {"isomer_shift_mm_per_s": 3.77, "quadrupole_splitting_mm_per_s": -0.86, "Vzz_1e21_V_per_m2": 10.4, "asymmetry": 0.04, "Vzz_axis": "towards a neighbouring Te"}}}, "ground_state": {"method": "r²SCAN+rVV10", "program": "dft", "energy_above_hull_meV_per_atom": 20, "magnetic_order": "none"}, "notes_on_the_results": {"notes": ["By Löwdin's projections, Sn's valence shell holds 1.94 s and 1.89 p electrons, of which the p orbital along the axis of Vzz holds 0.56 electrons, and the two across it 0.66 each on average. These counts move charge from anions to cations, so they compare only between sites with like neighbours, and to about 0.03 electron. In our tests an imbalance of under 0.2 electron followed the gradient poorly. In a few test crystals an s electron was worth about +3.6 mm/s of shift, and a p electron −0.4."]}, "run_times": {"this_property": ["r²SCAN+rVV10 single point with electric field gradients (9 atoms, 144 k-points): 12 s on 16 vCPUs (Intel Xeon).", "r²SCAN+rVV10 single point (9 atoms, 144 k-points): 16 s on 16 vCPUs (Intel Xeon).", "Together these used 7.5 vCPU-minutes."]}}